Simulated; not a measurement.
{"formula": "TbP", "space_group": "Fm-3m", "property": "optical response and colour of a metal", "method": {"name": "r²SCAN", "program": "our DFT code", "known_error": "In our tests on 21 metals, its reflectance near 633 nm missed the measured one by 4 percentage points in the median, but by 19 to 28 in copper, TiN and AuAl₂, and in an earlier test by 38 in VN."}, "notes": ["The spectrum is that of independent particles, without local fields or spin–orbit coupling. The free electrons' damping isn't calculated, but taken as 0.1 eV. The transitions between bands are smeared by 0.1 eV, and their lifetimes, which would smooth peaks and dips, are left out.", "A reflectance is a flat surface's at normal incidence, and the colour is that of its mirror reflection in daylight. They and ε are means over polarisations. The film is free-standing and has that mean ε, and the sunlight is AM1.5G. The sphere is far smaller than the wavelength, and a value for a range is a mean over photon energy.", "The 4f electrons of Tb are held in the core, so every transition from or to them is missing.", "The lowest plasmon is taken as the first energy at which ε₁ rises through zero with an ε₂ under 2, or under 5 if that zero is sharp. The strongest peak of energy loss can lie far higher. Over 8 eV ε₁ often grazes zero, so the plasmon can be many eV wide, and another zero could have counted. Its energy hasn't been tested against measurement.", "The remaining notes are on the crystal's structure and ground state.", "Tb is calculated as trivalent, with its 4f electrons held in the core, so their moment and levels are left out. Its PAW file is pslibrary's, regenerated with an added f projector that was set by agreement with VASP."], "structure": {"cell": {"a": 5.698}, "sites": [["Tb", "4a", 0, 0, 0], ["P", "4b", 0.5, 0.5, 0.5]], "relaxed_in": "r²SCAN", "starting_structure": "a measured one from the Crystallography Open Database"}, "values": {"unscreened_plasma_energy_of_free_electrons_eV": 2.01, "lowest_plasmon_eV": 11.31, "interband_onset_eV": null, "reflectance_percent": {"450 nm": 33, "550 nm": 34, "633 nm": 36, "650 nm": 36}, "permittivity_at_633_nm": {"ε1": 7.1, "ε2": 9.8}, "interband_ε2": {"0.5 eV": 0.81, "0.75 eV": 5.0, "1 eV": 11, "1.25 eV": 11, "1.5 eV": 12, "2 eV": 9.6, "3 eV": 8.7, "5 eV": 8.6}, "colour_CIELAB": {"L*": 65, "a*": 2, "b*": 1, "C*": 2}, "sunlight_absorbed_by_an_opaque_piece_percent": 63, "daylight_through_a_10_nm_film_percent": 43, "absorption_of_a_small_sphere_in_water_um2_per_um3": {"400 to 700 nm": 12, "700 to 1350 nm": 5.1}, "mean_interband_ε2_from_800_to_2500_nm": 8.4}, "ground_state": {"method": "r²SCAN", "program": "our DFT code", "energy_above_hull_meV_per_atom": 0, "magnetic_order_without_4f_moments": "none"}, "notes_on_the_results": {"notes": ["The mean ε₁ first rises through zero at 0.48 eV, but with an ε₂ of 4.3 that is too damped to count as a plasmon. With such a loss a zero counts only if its width is under a fifth of its energy, and this one's width is 0.10 eV, which depends on the assumed damping. The lowest zero that is sharp, or has little loss, is the plasmon at 11.31 eV.", "Up to 8 eV, the mean ε₂ of the transitions between bands has local peaks of 12 at 1.5 eV and 9.4 at 4.4 eV. It is already over 1 at 0.3 eV, the lowest energy that is looked at, so no onset is given. A clear window, in which it stays under 1 just above the plasmon, is looked for only where the plasmon lies under 5 eV.", "The absorption of a small sphere of it in water has no strong, clear peak between 0.5 and 5 eV, but rises to 42 μm² per μm³ by 5 eV. The sphere's plasmon needs ε₁ near −3.5 and a small ε₂."]}, "run_times": {"this_property": ["Our DFT code, r²SCAN single point with independent-particle optics (2 atoms, 11×11×11 k-mesh, 19 empty bands): 14 s on 4 vCPUs (AMD EPYC)."]}}